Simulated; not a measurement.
{"formula": "Zr5TiN6", "space_group": "C2/m", "property": "orbital make-up of the electronic states", "method": {"name": "r²SCAN, with Löwdin's projections of the states", "program": "our DFT code", "known_error": "In our tests on 61 crystals, our DFT code and VASP agreed within 0.05 eV on a centre and 1 point on a share nine times in ten, but another choice of orbitals often changes a share by 10 to 60% of itself, and typically moves a centre by 0.1 eV, or by 0.3 for an early metal's d and 0.7 for a metal's p."}, "notes": ["Our DFT code projects the states on free atoms' orbitals, made orthogonal by Löwdin's method, and our own script averages over energy, so counts and shares are approximate.", "A shell's centre is the mean energy of the middle 80% of its filled states, over all its element's atoms, and its marks are the means around their 10% and 90% points. Its count includes its share of the bonds, so a formally empty shell has one too.", "What a shell has below the lowest energy that is counted, as in the 2s bands of N, O and F, is left out, so its count can be short.", "Energies are from the Fermi level, and states are counted down to −12 eV. A shell may have gaps between its marks, so its centre is a mean and needn't be a level. Weight in a distant band can pull a mark far out, and the centre too.", "Densities of states are of both spins, and are converged to about 5%, except beside narrow peaks and in dips. Those at the Fermi level are averaged over about 0.1 eV, so beside a steep edge they take in its tail.", "The rest of the states lies in shells that aren't named, such as most elements' outer s, or in no orbital, as between the atoms. Most metals' empty p shells aren't projected on, so their neighbours' counts and shares take in part of that weight."], "structure": {"cell": {"a": 5.563, "b": 9.625, "c": 5.55, "beta": 109.48}, "sites": [["Zr", "2a", 0, 0, 0], ["Zr", "4g", 0, 0.3351, 0], ["Zr", "4h", 0, 0.1663, 0.5], ["Ti", "2d", 0, 0.5, 0.5], ["N", "4i", 0.2547, 0, 0.7459], ["N", "8j", 0.245, 0.3363, 0.7448]], "relaxed_in": "r²SCAN", "starting_structure": "a calculated one from the Alexandria database"}, "values": {"filled_shells": {"Zr 4d": {"electrons_per_atom": 2.4, "centre_eV": -4.38, "lower_mark_eV": -6.8, "upper_mark_eV": -0.6}, "Ti 3d": {"electrons_per_atom": 2.5, "centre_eV": -3.35, "lower_mark_eV": -6.1, "upper_mark_eV": -0.2}, "N 2p": {"electrons_per_atom": 4.2, "centre_eV": -5.32, "lower_mark_eV": -6.8, "upper_mark_eV": -3.6}}, "states_at_the_fermi_level_per_eV_per_atom": 0.36, "mean_states_per_eV_per_atom_in_ranges_from_the_fermi_level": {"−1.5 to 0 eV": 0.25, "−0.3 to 0 eV": 0.33, "0 to 0.3 eV": 0.39, "0 to 1.5 eV": 0.46}, "shares_at_the_fermi_level_percent": {"Zr 4d": 54, "Ti 3d": 27, "N 2p": 16, "the rest": 3}, "states_at_the_fermi_level_per_eV_per_atom_of_its_element": {"Zr 4d": 0.47, "Ti 3d": 1.16, "N 2p": 0.11}}, "ground_state": {"method": "r²SCAN", "program": "our DFT code", "energy_above_hull_meV_per_atom": 44, "magnetic_order": "none"}, "notes_on_the_results": {"notes": ["Within 1.5 eV of the Fermi level the density of states, per eV and atom and averaged over about 0.1 eV, is highest (0.54) at the upper end of that range. Within 1.5 eV of the Fermi level it is lowest (0.15) at the lower end of that range."]}, "run_times": {"this_property": ["Our DFT code, r²SCAN single point with density of states (12 atoms, 448 k-points, 2,548-point k-mesh for the density of states): 41 s on 16 vCPUs (AMD EPYC)."]}}